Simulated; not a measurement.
{"formula": "Ni5Sn3", "space_group": "C2/c", "property": "Mössbauer parameters", "of": {"nucleus": "119Sn"}, "method": {"name": "r²SCAN", "program": "dft", "known_error": "In our tests its isomer shifts missed 27 measured ones by 0.12 mm/s on average, and its splittings were typically a quarter off, and too large for tin(II)."}, "notes": ["The parameters are for atoms at rest. Velocities are for the γ ray of 23.87 keV. The splitting has the sign of eQVzz, for the excited level's tabulated quadrupole moment Q of −132 mb (Stone, IAEA, INDC(NDS)-0833, 2021). A site's number counts its element's sites in the structure's order.", "The isomer shift is against CaSnO₃ or SnO₂, from the density at the nucleus by a straight line that is fitted to the measured shifts of 27 sites. How well it ranks similar crystals hasn't been tested.", "Spin–orbit coupling is left out, which can move the gradients at and beside Sn. In our tests it moved some heavy elements' by next to nothing, and Bi's in Bi₂Se₃ by over half."], "values": {"sites": {"Sn1": {"isomer_shift_mm_per_s": 1.47, "quadrupole_splitting_mm_per_s": 1.1, "Vzz_1e21_V_per_m2": -12.6, "asymmetry": 0.55, "Vzz_axis": "at 33° to its shortest bond (to Ni)"}, "Sn2": {"isomer_shift_mm_per_s": 1.57, "quadrupole_splitting_mm_per_s": 1.43, "Vzz_1e21_V_per_m2": -17.1, "asymmetry": 0.28, "Vzz_axis": "at 35° to its shortest bond (to Ni)"}}, "mean_isomer_shift_mm_per_s": 1.54}, "structure": {"cell": {"a": 11.14, "b": 7.124, "c": 6.656, "beta": 119.89}, "sites": [["Ni", "4c", 0.25, 0.25, 0], ["Ni", "8f", 0.0826, 0.2418, 0.1642], ["Ni", "8f", 0.1718, 0.0858, 0.5887], ["Sn", "4e", 0, 0.8942, 0.25], ["Sn", "8f", 0.148, 0.4327, 0.5504]], "relaxed_in": "r²SCAN", "starting_structure": "a guess, made by putting other elements into another crystal's structure, and relaxing or resizing it with learned potentials"}, "ground_state": {"method": "r²SCAN", "program": "dft", "energy_above_hull_meV_per_atom": 21, "magnetic_order": "none"}, "notes_on_the_results": {"notes": ["By Löwdin's projections, Sn1's valence shell holds 1.45 s and 3.03 p electrons, of which the p orbital along the axis of Vzz holds 1.09 electrons, and the two across it 0.97 each on average; Sn2's valence shell holds 1.46 s and 2.97 p electrons, of which the p orbital along the axis of Vzz holds 1.11 electrons, and the two across it 0.93 each on average. These counts move charge from anions to cations, so they compare only between sites with like neighbours, and to about 0.03 electron. In our tests an imbalance of under 0.2 electron followed the gradient poorly. In a few test crystals an s electron was worth about +3.6 mm/s of shift, and a p electron −0.4."]}, "run_times": {"this_property": ["r²SCAN single point with electric field gradients, 2 runs (16 atoms): 47 s (392 k-points) and 90 s (810 k-points) on 16 vCPUs (Intel Xeon).", "r²SCAN single point (16 atoms, 392 k-points): 64 s on 16 vCPUs (Intel Xeon).", "Together these used 54 vCPU-minutes."]}}